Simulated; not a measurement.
{"formula": "La6Sn2CO", "space_group": "Fm-3m", "property": "electric field gradients and quadrupole couplings", "method": {"name": "r²SCAN", "program": "dft", "known_error": "In our tests on 74 crystals, 83 quadrupole couplings of various elements lay typically 10% from the measured ones, and within 25% four times in five, though small ones can be far off."}, "notes": ["The gradients are for atoms at rest. Vzz is the tensor's principal value of largest size. A coupling is the size of eQVzz/h, for the isotope's tabulated quadrupole moment Q (Stone, IAEA, INDC(NDS)-0833, 2021).", "Spin–orbit coupling is left out, which can move the gradients at and beside Sn. In our tests it moved some heavy elements' by next to nothing, and Bi's in Bi₂Se₃ by over half."], "values": {"sites": {"La": {"Vzz_1e21_V_per_m2": -23.0, "asymmetry": 0.0, "Vzz_axis": "along ⟨100⟩ (along its bonds to C and O)", "isotope": "139La", "quadrupole_coupling_size_MHz": 115, "highest_NQR_line_MHz": 24.5}, "Sn": {"Vzz_1e21_V_per_m2": 0.0}, "C": {"Vzz_1e21_V_per_m2": 0.0}, "O": {"Vzz_1e21_V_per_m2": 0.0}}}, "structure": {"cell": {"a": 10.278}, "sites": [["La", "24e", 0.2484, 0, 0], ["Sn", "8c", 0.25, 0.25, 0.25], ["C", "4a", 0, 0, 0], ["O", "4b", 0.5, 0.5, 0.5]], "relaxed_in": "r²SCAN", "starting_structure": "a calculated one from the Alexandria database"}, "ground_state": {"method": "r²SCAN", "program": "dft", "energy_above_hull_meV_per_atom": 0, "magnetic_order": "none"}, "notes_on_the_results": {"notes": ["Among the atoms of La, Vzz lies along 3 different directions."]}, "run_times": {"this_property": ["r²SCAN single point with electric field gradients (10 atoms, 12×12×12 k-mesh): 13 s on 16 vCPUs (AMD EPYC).", "r²SCAN single point with electric field gradients (10 atoms, 9×9×9 k-mesh): 13 s on 4 vCPUs (AMD EPYC).", "Together these used 4.3 vCPU-minutes."]}}